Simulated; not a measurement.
{"formula": "Tl2Ag(CO3)2", "space_group": "C2/m", "property": "refractive index and optical absorption", "method": {"name": "r²SCAN by independent particles, moved to HSE06's gap, without excitons, local fields, phonons or spin–orbit coupling", "program": "dft", "known_error": "We have no test on magnets, and in our tests on 54 other crystals with direct gaps over 1.2 eV, it missed the refractive index measured below the gap by 3% on average."}, "notes": ["The onsets share the error of HSE06's gap. We have no test on such magnets, and in our tests on 44 magnetic insulators of 3d metals HSE06 missed the measured gap by 0.7 eV on average.", "The remaining notes are on the crystal's structure and ground state.", "r²SCAN can choose the wrong magnetic order, or give one to a crystal that really has none."], "caution": "The crystal's structure or ground state is in some doubt; see the notes after the results.", "structure": {"cell": {"a": 11.335, "b": 5.207, "c": 6.585, "beta": 118.05}, "sites": [["Tl", "4i", 0.1845, 0, 0.7053], ["Ag", "2a", 0, 0, 0], ["C", "4i", 0.4897, 0, 0.7725], ["O", "4i", 0.3873, 0, 0.1639], ["O", "8j", 0.0803, 0.2893, 0.2638]], "relaxed_in": "r²SCAN", "starting_structure": "a calculated one from the Alexandria database"}, "values": {"refractive_index_at_long_wavelengths": 2.52, "electronic_permittivity": 7.08, "refractive_index_at_589_nm": 1.72, "refractive_index_at_589_nm_by_polarisation": {"along b": 1.07, "at 17° from a": 1.97, "at 45° from c": 2.12}, "birefringence_at_long_wavelengths": 1.827, "birefringence_at_589_nm": 1.041, "abbe_number": null, "onset_of_direct_absorption_at_1_per_μm_eV": 1.77, "onset_above_band_gap_eV": 0.05, "onset_of_direct_absorption_at_10_per_μm_eV": 1.77, "direct_absorption_at_589_nm_per_μm": 39, "efficiency_of_an_ideal_solar_cell_0.5_μm_thick_by_direct_absorption_percent": 26.9}, "ground_state": {"method": "r²SCAN", "program": "dft", "energy_above_hull_meV_per_atom": 26, "magnetic_order": "antiferromagnetic"}, "notes_on_the_results": {"notes": ["Every transition is moved up by 1.30 eV, which makes the least direct gap 1.77 eV, as in HSE06. The band gap in HSE06 is 1.72 eV, and without phonons nothing is absorbed between the two.", "The transition across r²SCAN's least direct gap is allowed: its Kane energy 2|p|²/m is 1.04 eV, as a mean over polarisations.", "Some polarisation reaches 1 per μm at 1.77 eV, and at 2.40 eV all of them do, a spread of 0.63 eV. The first polarisation lies along b and the last at 10° from a, 89° apart.", "Up to 9 eV, the mean ε₂, smoothed by 0.1 eV, has 5 peaks, of which the lowest in energy and the most prominent are 30 at 1.8 eV, 1.3 at 5.1 eV, 3.8 at 6.7 eV and 4.5 at 8.7 eV.", "Light of 589 nm lies above the direct gap, so the index there is the real part of a complex one, which we haven't tested and which can change fast with the wavelength. The mean index doesn't rise from 656 nm to 486, where it is 2.54 and 1.55, so it has no Abbe number.", "The mean indices, the absorption, its onsets and the efficiency are from n and k averaged over the three principal polarisations, whose permittivities are the eigenvalues of the complex tensor. The electronic permittivity is the mean of those eigenvalues in the static limit, and so needn't be the mean index squared. At 589 nm the three polarisations have indices of 1.07, 1.97 and 2.12, and coefficients 4πk/λ of 115, 0.05 and 0.14 per μm. The onsets that are given for single polarisations are for linear ones, which needn't be these. Where the polarisations differ much, a real film or powder can be far from their mean, depending on its grains' size and orientation. For the first polarisation, ε₁ is negative, and a flat face would reflect 87% of the light, so the coefficient says how fast light dies away inside the crystal, and not how much of a beam is absorbed. Strong transitions at lower photon energies push at least one polarisation's ε₁ near or below zero there. Local fields and those transitions' lifetimes would move and weaken that resonance, so the values at this wavelength are only rough.", "Sunlight (AM1.5G) offers 21.9 mA/cm² above the band gap of 1.72 eV, of which a film 500 nm thick on a mirror, with no reflection at its front, absorbs 20.5. With only the radiative loss of a perfect absorber with that gap, a film's efficiency would be 26.9%. That is as uncertain as the absorption near the edge.", "The shift exceeds the gap that it corrects, so the strength of the absorption near the edge is uncertain. Where that absorption is strong, the index is uncertain too, even at long wavelengths. In a magnet one shift for all transitions is crude, and those within an ion's own shell, which colour many such crystals, are missing. Local fields, which are strong in a molecule or a molecular ion, would lower the index most along its bonds, and can halve the birefringence, though they hardly changed a carbonate's. If p, d or f levels of Tl form a band edge, spin–orbit coupling mixes them, which can shrink the spread between polarisations.", "The remaining notes are on the crystal's structure and ground state.", "In r²SCAN, a gap as narrow as this crystal's is often half the real one, or less."]}, "run_times": {"this_property": ["HSE06 single point with band energies (22 atoms, 24 k-points, bands at 7 k-points, spin-polarised): 32 s on 16 vCPUs (AMD EPYC).", "r²SCAN single point with independent-particle optics (22 atoms, 288 k-points, 160 bands, k·p interpolation between the k-points, spin-polarised): 80 s on 16 vCPUs (AMD EPYC).", "r²SCAN single point with independent-particle optics (22 atoms, 288 k-points, 1 k-point for the optics, 26 empty bands, spin-polarised): 84 s on 16 vCPUs (Intel Xeon).", "Together these used 52 vCPU-minutes."]}}